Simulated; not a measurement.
{"formula": "Hg3AsS4Br", "space_group": "P6_3mc", "property": "the gap and the moments in HISS, a hybrid with two range separations", "method": {"name": "a middle-range hybrid, starting from the crystal as relaxed in r²SCAN", "program": "dft", "run_in": "HISS", "in_general": "HISS has exact exchange only at middle range (Lucero et al., 2012). Spin–orbit coupling and zero-point motion are left out. Allowing for those, in our tests it usually beat HSE06 in main-group semiconductors above 1.5 eV (tetrahedral ones mostly within 0.3), copper and silver halides, and wide-gap ionic crystals, though there it stays too narrow. Narrower gaps were too wide, and transition-metal oxides' by up to 3 eV. The DFT code gives the levels and the moments, and our own scripts find the band edges among them.", "caveats": ["The authors of HISS fitted its three parameters partly to the band gaps of a small set of solids, and this crystal may have been among them."]}, "notes": ["The DFT code calculated the crystal as relaxed in r²SCAN, with no atom moved, in HISS, which has exact exchange only at middle range, on PBE: at most 36%, where two electrons are 0.8 Å apart, and none where they meet or are far apart."], "structure": {"cell": {"a": 7.505, "c": 9.626}, "sites": [["Hg", "6c", 0.496, 0.504, 0], ["As", "2a", 0, 0, 0.0128], ["S", "2b", "1/3", "2/3", 0.1328], ["S", "6c", 0.1492, 0.8508, 0.3874], ["Br", "2b", "1/3", "2/3", 0.7174]], "relaxed_in": "r²SCAN", "starting_structure": "a measured one from the Crystallography Open Database"}, "values": {"band_gap_by_HISS_in_eV": 2.78, "excess_of_the_least_direct_gap_over_the_band_gap_by_HISS_in_eV": 0.23}, "notes_on_the_results": {"notes": ["Band gap (HISS): 2.78 eV, indirect, from a point near k = (0.28, 0.17, 0) to a point near k = (0, 0, 0.13). The least direct gap is 3.01 eV, at Γ. r²SCAN's own gap is 1.80 eV, and its least direct gap is 2.01 eV. Here k is in the reciprocal axes of the conventional cell."]}, "run_times": {"this_calculation": ["HISS single point with band energies (18 atoms, 3×3×3 k-mesh, bands at 5 k-points): 2.9 min on 16 vCPUs (AMD EPYC)."]}}